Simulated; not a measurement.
{"formula": "Na4PaU3S8", "space_group": "R-3m", "property": "band gap", "method": {"name": "HSE06, without phonons or spin–orbit coupling", "program": "dft", "known_error": "In our tests HSE06 left no gap in two magnets that are measured to have one of about 1 eV or more."}, "notes": ["The calculation keeps the crystal's symmetry, so it could miss a gap that needs orbitals or charges to order, or atoms to pair.", "The remaining notes are on the crystal's structure and ground state.", "Few compounds of Pa have been made, so a missing competing phase is likelier than usual.", "A partly filled 5f shell has several states in r²SCAN, and a calculation can end in one that is up to 0.1 eV per atom above the lowest, with another gap and another ranking of the magnetic orders.", "The ground state's moments on protactinium and uranium are the spins alone, without the orbital moments that spin–orbit coupling brings. The real moments on protactinium and uranium, and their order, may be quite different, or they may vanish.", "r²SCAN puts the filled 5f levels of protactinium and uranium too high and the empty ones too low, which can close a gap.", "r²SCAN can give a metal moments that are too large, or that the real one lacks, and can choose the wrong order."], "caution": "Some of these results are doubtful; see the notes after them.", "structure": {"cell": {"a": 8.001, "c": 20.26}, "sites": [["Na", "3a", 0, 0, 0], ["Na", "9e", 0.5, 0, 0], ["Pa", "3b", 0, 0, 0.5], ["U", "9d", 0.5, 0, 0.5], ["S", "6c", 0, 0, 0.246], ["S", "18h", 0.1646, 0.8354, 0.5788]], "relaxed_in": "r²SCAN", "starting_structure": "a calculated one from the Alexandria database"}, "values": {"band_gap_eV": 0.0}, "ground_state": {"method": "r²SCAN", "program": "dft", "energy_above_hull_meV_per_atom": 17, "band_gap_eV": 0.0, "band_gap_with_spin_orbit_eV": 0.0, "magnetic_order": "antiferromagnetic", "kind_of_order_is_decided_in_this_method": false}, "notes_on_the_results": {"notes": ["HSE06's state is the lower of two that were found with the d or f orbitals filled differently, by 13 meV per atom.", "The remaining notes are on the crystal's structure and ground state.", "The magnetic order is undecided, since the lowest states are too close to rank with confidence.", "Spin–orbit coupling takes the ground state's density of states at the Fermi level from 0.39 to 0.48 per eV per atom."]}, "run_times": {"this_property": ["HSE06 single point with band energies, 3 runs (32 atoms, 25 k-points, bands at 5 k-points, spin-polarised): 11 to 46 min each on 32 vCPUs, summing to 68 min.", "PBEsol+U single point, 7 runs (32 atoms, 4 k-points, spin-polarised): 31 s to 24 min each on 4 vCPUs (Intel Xeon), summing to 75 min.", "PBEsol+U search for the lowest filling of the orbitals (32 atoms, 4 k-points, spin-polarised, light settings): 4.1 min on 4 vCPUs (Intel Xeon).", "HSE06 single point with band energies, with its SCF unconverged, 2 runs (32 atoms, 25 k-points, bands at 5 k-points, spin-polarised): 8.4 to 14 min each on 32 vCPUs (Intel Xeon).", "Together these used 53 vCPU-hours."]}}